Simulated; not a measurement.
{"formula": "SrAs2O6", "space_group": "P-31m", "property": "point defect", "of": {"defect": "C on O's site"}, "method": {"name": "r²SCAN supercell at one k-point, searched from several starting structures in PBEsol, relaxed in VASP, given its energies by single points in our DFT code, corrected for its size, and set against HSE06's band edges", "program": "VASP 6.6.1 for the supercells' structures, with our DFT code for their energies, our DFT code for the band edges and the permittivity, and pydefect 0.10.1 for the correction", "known_error": "Twenty-four acceptors' levels were 0.26 eV from measured ones on average, and mostly too deep; formation energies were 0.5 eV off for Schottky and Frenkel pairs, nearly all in halides, and a like calculation of neutral oxygen vacancies was 0.8 eV off. All those tests but the oxygen vacancies' had VASP's energies for the supercells, and not our DFT code's. The cells weren't relaxed again in our DFT code, which would usually change the energies only slightly. A capture's relaxation and emission peak are more sensitive to that."}, "notes": ["Charges from +4 to −2 were calculated, in a supercell of 72 atoms whose images lie 9.7 Å apart. There, at one mean-value k-point, away from Γ, VASP relaxed 24 defect structures with PBEsol, and then, with r²SCAN, the best at each charge that the defect held. A relaxation stops, often at its first step in the second functional, once it is predicted to gain under 4 meV more in the first or 8 meV in the second, and that gain is counted. One that runs out of steps may have up to 50 meV left. The size correction (after Kumagai and Oba) uses a static permittivity of 6.9 to 11.0 by axis.", "The remaining notes are on the crystal's structure and ground state.", "The gap in r²SCAN is typically 20 to 30% too narrow, by our tests."], "caution": "Some of these results are doubtful; see the notes after them.", "structure": {"cell": {"a": 4.871, "c": 5.461}, "sites": [["Sr", "1a", 0, 0, 0], ["As", "2d", "1/3", "2/3", 0.5], ["O", "6k", 0.3829, 0, 0.31]], "relaxed_in": "r²SCAN", "starting_structure": "a calculated one from the Materials Project"}, "values": {"host_band_gap_eV": 5.59, "stable_charges": [4, 3, 2, 1, 0], "further_charges_may_be_stable": true, "transition_levels": [{"charges": "+4/+3", "above_valence_band_eV": 1.34, "below_conduction_band_eV": 4.26}, {"charges": "+3/+2", "above_valence_band_eV": 1.62, "below_conduction_band_eV": 3.98}, {"charges": "+2/+1", "above_valence_band_eV": 2.69, "below_conduction_band_eV": 2.91}, {"charges": "+1/0", "above_valence_band_eV": 2.97, "below_conduction_band_eV": 2.62}], "formation_energy_with_fermi_level_at_valence_band_top_eV": {"+4": null, "+3": null, "+2": -0.13, "+1": 2.56, "0": 5.53}, "formation_energy_with_fermi_level_in_mid_gap_eV": 5.35, "growth_for_these_energies": {"favours_the_defect": "most", "chemical_potentials_from_elements_at_0_K_eV": {"C": -1.25, "O": -1.69}, "in_equilibrium_with": ["solid As₂O₃ from the Materials Project", "solid Sr₃(AsO₄)₂ from the Materials Project", "solid SrCO₃ from the Materials Project"]}, "unpaired_electrons": {"+4": 0, "+3": 1, "+2": 0, "+1": 1, "0": 0}}, "ground_state": {"method": "r²SCAN", "program": "our DFT code", "energy_above_hull_meV_per_atom": 0, "magnetic_order": "none"}, "notes_on_the_results": {"notes": ["Aligned by the mean electrostatic potential, HSE06's valence-band top lies 0.84 eV below r²SCAN's, and its conduction-band bottom 0.38 eV above r²SCAN's, whose gap is 4.37 eV with the supercell's settings. Unless it is said below, a deep level stays put while those edges move, so its depth changes by that edge's shift.", "The formation energies and levels are from single points in our DFT code with r²SCAN, at the same k-point, on the structures that VASP relaxed: the perfect cell's and the defect's at charges of +4, +3, +2, +1, 0, −1 and −2. The elements' energies are our DFT code's too, as the chemical potentials are. The structures, the spins, the orbitals that decide which states count and the relaxation that follows a capture are VASP's. So are r²SCAN's own gap and band edges above, and the energy by which the perfect crystal traps a carrier, which therefore compares only roughly with the energies here.", "At a charge of −2, it has 2 As at 1.84 Å and 1 Sr at 2.50 Å, where O had 2 As at 1.84 Å and 1 Sr at 2.52 Å. At a charge of 0, it has 1 O at 1.21 Å, where O had 2 As at 1.84 Å and 1 Sr at 2.52 Å (of which 1 Sr is now 4.92 Å away and 2 As are now 2.05 Å away), and lies 2.5 Å off the site, and one O atom has moved 1.3 Å away from the defect's site. At a charge of +1, with one unpaired electron and 62% of the atoms' spin on one C and one O, it has 1 O at 1.24 Å and 2 As at 1.94 Å, where O had 2 As at 1.84 Å and 1 Sr at 2.52 Å (of which 1 Sr is now 4.70 Å away), and lies 2.2 Å off the site, and one O atom has moved 1.1 Å away from the defect's site. At a charge of +2, it has 1 O at 1.19 Å and 2 As at 1.94 Å, where O had 2 As at 1.84 Å and 1 Sr at 2.52 Å (of which 1 Sr is now 4.45 Å away), and lies 2.0 Å off the site, and one O atom has moved 0.9 Å away from the defect's site. At a charge of +3, with one unpaired electron and 76% of the atoms' spin on one As and two O, it has 2 O at 1.26 Å and 1 As at 1.96 Å, where O had 2 As at 1.84 Å and 1 Sr at 2.52 Å (of which 1 Sr is now 4.02 Å away and 1 As is now 2.78 Å away), and lies 1.7 Å off the site, and one O atom has moved 1.2 Å towards the defect's site.", "At a charge of −2, but for the move of the conduction-band bottom to HSE06's, electrons are bound hardly more deeply than in the perfect crystal, if at all, and may lie on the host. So that charge isn't counted. Whether a charge more negative than 0 is stable isn't known, since that turns on an energy that this method can't give.", "These numbers aren't settled, and are only for information. With the Fermi level at the valence-band top, the formation energy came out at 10.75 eV at a charge of −1 and 15.89 eV at −2. Counted from the valence-band top, the runs put the level (0/−2) at 5.18 eV.", "O₂ is taken as no richer than at 1000 K and 1 bar, and all else is at 0 K. With the Fermi level near enough to the valence-band top its energy may be below zero, and if so it would form until it had pushed the Fermi level back.", "The size correction reaches 3.7 eV, so the energy at a charge of +4 and +3 is less sure. Its structure at a charge of +4 isn't described here, and may differ by bonds that are broken or made. No charge more positive than +4 was calculated, though it may reach one, so a level may be missing, and the formation energy too high. At a charge of 0, +1 and +2 it has moved so far that it is really an interstitial beside a vacancy. Only the nearest neighbours are listed, so longer bonds may be left out. HSE06 often makes so wide a gap too narrow, by a few tenths of an eV or, in the widest, by over 2 eV, so levels may lie further from one edge or both than is given, and one just inside the true gap may be missed. The edges' error also passes into the formation energies of charged states, and of those with a shallow or localised carrier.", "Another form of this crystal is 1 meV per atom lower, so this one may be unstable to a distortion that this supercell can't hold.", "At one or more charges, the potentials at the distant atoms, on which the correction for the supercell's size is aligned, disagree among themselves. So that correction is unusually uncertain there, and the values that it's likeliest to spoil aren't given.", "With two or more holes, this defect may have a lower structure than the search found, since the atoms around it can then bond or move in more ways than were tried. So the values that this is likeliest to change aren't given, and the others are for the structures that were found."]}, "run_times": {"this_property": ["Our DFT code, r²SCAN single point (9 atoms, 96 k-points): 3 s on 4 vCPUs (AMD EPYC 9R45).", "Our DFT code, HSE06 single point with band energies (9 atoms, 4×4×4 k-mesh, bands at 5 k-points): 32 s on 16 vCPUs (Intel Xeon).", "Our DFT code, r²SCAN single point with band energies (9 atoms, 6×6×6 k-mesh, bands at 4 k-points): 6 s on 4 vCPUs (Intel Xeon).", "Our DFT code, r²SCAN DFPT Γ-point phonons, permittivity and Born charges with their ground state (9 atoms, 96 k-points, further k-points of its own for the field's response): 12 s on 16 vCPUs (AMD EPYC).", "pydefect, finite-size charge corrections, 30 runs: 2 to 3 s each on 4 vCPUs, summing to 65 s.", "Our DFT code, r²SCAN single point, 8 runs (72 atoms, 1 k-point): from 21 s to 83 s (spin-polarised, charged cell) on 4 vCPUs (Intel Xeon), summing to 7.1 min.", "Its runs, timed or not, include those on the perfect crystal, and any on an element, but not those behind its hull of competing phases."]}}